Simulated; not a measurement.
{"formula": "Cs4CaBr6", "space_group": "R-3c", "property": "relaxed structure and formation energy", "method": {"name": "r²SCAN+rVV10", "program": "dft", "known_error": "On compounds with a large volume per atom in our tests, it missed measured formation enthalpies by 0.06 eV per atom and volumes by 1.7% on average. Its competing phases and elements may have used any of our builds. Put on one zero, their energies agreed within 0.13 meV per atom in nine of ten, but about one magnetic run in fifty ended in another state."}, "notes": ["A learned potential took the relaxation's first steps, and DFT finished it. No distortion of lower symmetry was looked for, except any that an order of spins or orbitals brings, so the crystal may be unstable against one.", "The hull is built from a list of measured and predicted phases of these elements, in the same method. Most of those were relaxed by a learned potential and then loosely by DFT, which in a few left the potential's cell as it was.", "A label such as Cs1 counts that element's sites, in the structure's order.", "The formation energy is relative to bcc Cs, fcc Ca and solid Br₂.", "Our list of phases has no other structure of this formula, so none was compared.", "The gap of a halide in r²SCAN+rVV10 is typically 25 to 35% too narrow, by our tests."], "values": {"formation_energy_eV_per_atom": -2.146, "energy_above_hull_meV_per_atom": 2, "cohesive_energy_eV_per_atom": 3.44, "band_gap_eV": 4.89, "gap_is_direct": true, "least_direct_gap_eV": 4.89, "density_g_per_cm3": 3.86, "volume_Å3_per_atom": 41.06, "magnetic_order": "none", "dimensions_of_bonding": 3, "is_polar": false, "nearest_neighbours_Å": {"Ca–Br": 2.91, "Cs–Br": 3.53}, "neighbours": {"Cs1": "6 Br at 3.53 Å [distorted CsBr₆ trigonal prism]", "Cs2": "8 Br at 3.65 to 3.77 Å", "Ca": "6 Br at 2.91 Å [CaBr₆ octahedron]", "Br": "1 Ca at 2.91 Å and 5 Cs at 3.53 to 3.77 Å"}, "lowest_mixture_of_other_formulas": [{"formula": "CsBr", "space_group": "Pm-3m", "share_of_atoms": 0.545, "formation_energy_eV_per_atom": -2.06, "structure_is_from": "the Materials Project"}, {"formula": "CsCaBr3", "space_group": "Pm-3m", "share_of_atoms": 0.455, "formation_energy_eV_per_atom": -2.254, "structure_is_from": "the Materials Project"}], "energy_above_that_mixture_meV_per_atom": 2}, "structure": {"cell": {"a": 13.484, "c": 17.21}, "sites": [["Cs", "6a", 0, 0, 0.25], ["Cs", "18e", 0.3704, 0, 0.25], ["Ca", "6b", 0, 0, 0], ["Br", "36f", 0.0254, 0.1872, 0.4022]], "relaxed_in": "r²SCAN+rVV10", "before_relaxation": {"source": "a calculated one from the Alexandria database", "space_group": "R-3c", "cell": {"a": 13.892, "c": 17.527}, "sites": [["Cs", "6a", 0, 0, 0.25], ["Cs", "18e", 0.3713, 0, 0.25], ["Ca", "6b", 0, 0, 0], ["Br", "36f", 0.0251, 0.1841, 0.4027]]}}, "notes_on_the_results": {"notes": ["The relaxed crystal is itself among the listed phases, one from Alexandria.", "No moments survive from a start with parallel spins.", "The band gap is direct, at Γ."]}, "run_times": {"relaxation_and_ground_state": ["The learned potential PET-MAD, first guess at the structure, which DFT may not use (22 atoms): 14 s on 4 vCPUs (Intel Xeon).", "r²SCAN+rVV10 single point (22 atoms, 3×3×3 k-mesh, spin-polarised): 26 s on 4 vCPUs (Intel Xeon 6975P-C).", "r²SCAN+rVV10 relaxation, 2 runs (22 atoms): 15 s (3×3×3 k-mesh, 6 steps) and 16 s (54 k-points, 2 steps) on 16 vCPUs.", "r²SCAN+rVV10 single point with band energies (22 atoms, 3×3×3 k-mesh, bands at 24 k-points): 15 s on 16 vCPUs (AMD EPYC).", "r²SCAN+rVV10 single point with band energies (22 atoms, 3×3×3 k-mesh, bands at 3 k-points): 13 s on 4 vCPUs (AMD EPYC 9R45).", "Together these used 16 vCPU-minutes."]}}